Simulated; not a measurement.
{"material": "amorphous Zr₀.₇Al₀.₃O₁.₈₅ on Ge", "family": "amorphous insulators on silicon, germanium and other cubic channels", "design": {"channel": "Ge", "host": "Zr", "guest": "Al", "share": 0.3, "nitrogen": 0}, "what": "one cell of amorphous Zr₀.₇Al₀.₃O₁.₈₅", "formula": "Al12Zr28O74", "method": "Quenched from the melt with the learned potential PET-MAD, which also gave the vibrations, and relaxed with its cell in r²SCAN (our DFT code). The gap with vibrations is from one snapshot, so its difference from the gap at rest is noisy. A gap is at Γ. It passes over one filled level for every 20 anions, and up to as many empty ones that are spread over fewer than ten atoms. The optical permittivity is from r²SCAN in VASP.", "check_against_measurements": {"summary": "This method failed its check, against internal photoemission from one group on 12 channels and photoemission from seven groups on silicon. Between channels, a change in the insulator's conduction edge over the channel's valence edge was 0.68 eV off (root mean square), where 0.5 was allowed and predicting no change gives 0.70. A change of insulator was 0.69 eV off for electrons, against 0.64, and 0.87 for holes, against 0.92. Without silica, both were about twice as far off as predicting no change. Against internal photoemission, the conduction edges of insulators other than silica lay 0.5 eV too low on silicon, on average, and 0.5 eV too high on germanium. Barriers for holes were 0.7 eV too high on average, and Al₂O₃'s and HfO₂'s on silicon 0.9 to 2.3 eV too high. Nine of the alloy channels weren't compared, SiGe among them. The channel's gap, which the barrier for electrons subtracts, is unchecked, as are the density, the permittivity and the bonds.", "properties": {}}, "caveats": ["By our own rule, a cell is partly crystallised if its cations' strongest Bragg peak is over half a perfect crystal's. Glassy ones have 0.15 to 0.4 of it, and some lie between.", "The hybrid's gaps of these glasses can miss those of real films by about 2 eV either way. Silica's is 9.9 eV against a measured 8.9 (Afanas'ev and Stesmans, 2000)."], "quench_ps": 14.4, "partly_crystallised": false, "density_g_cm3": 4.758, "optical_permittivity_zz": 4.058, "gap_ev": {"r2scan": 4.381, "hse06": 5.493, "dielectric_dependent_pbe0": 6.23, "dielectric_dependent_pbe0_with_vibrations": 6.009}, "cations": {"Al": {"anions_around": 4.583, "median_bond_angstrom": 1.827}, "Zr": {"anions_around": 6.571, "median_bond_angstrom": 2.141}}, "largest_force_left_ev_angstrom": 0.027, "structure_from_learned_potential": {"lattice_angstrom": [[11.242, 0.0, 0.0], [0.0, 11.242, 0.0], [0.0, 0.0, 11.242]], "sites_fractional": [["O", 0.3654, 0.2326, 0.9736], ["O", 0.2834, 0.1307, 0.2657], ["O", 0.617, 0.4524, 0.3045], ["Zr", 0.1481, 0.0515, 0.779], ["O", 0.7635, 0.0676, 0.9574], ["Zr", 0.3213, 0.4185, 0.0396], ["Zr", 0.6597, 0.8645, 0.4884], ["O", 0.1748, 0.2418, 0.4357], ["Zr", 0.5563, 0.3254, 0.1955], ["O", 0.5808, 0.9161, 0.018], ["O", 0.3264, 0.9178, 0.3233], ["O", 0.5726, 0.1323, 0.8792], ["O", 0.324, 0.0706, 0.7603], ["O", 0.7842, 0.8468, 0.8634], ["O", 0.175, 0.7631, 0.1902], ["Zr", 0.7259, 0.2426, 0.9019], ["Al", 0.838, 0.356, 0.6272], ["Zr", 0.0806, 0.835, 0.5723], ["O", 0.9174, 0.2256, 0.0127], ["Zr", 0.1831, 0.0449, 0.4104], ["O", 0.7104, 0.7288, 0.1588], ["Al", 0.3111, 0.768, 0.2711], ["Al", 0.1653, 0.8765, 0.0802], ["Zr", 0.3376, 0.2959, 0.3851], ["O", 0.0755, 0.8918, 0.4016], ["O", 0.9137, 0.8974, 0.6186], ["O", 0.3519, 0.1086, 0.4754], ["O", 0.698, 0.2397, 0.106], ["Zr", 0.643, 0.9698, 0.8412], ["O", 0.3293, 0.6727, 0.3858], ["O", 0.0039, 0.0975, 0.3615], ["O", 0.9616, 0.445, 0.0819], ["Al", 0.8341, 0.7989, 0.7194], ["O", 0.3027, 0.3104, 0.6902], ["O", 0.2492, 0.9247, 0.5559], ["O", 0.1726, 0.2974, 0.0827], ["Zr", 0.1257, 0.2793, 0.6027], ["O", 0.5991, 0.3448, 0.8289], ["Al", 0.0064, 0.5548, 0.698], ["O", 0.5065, 0.1639, 0.6539], ["O", 0.9556, 0.4521, 0.8262], ["Al", 0.8856, 0.5156, 0.9539], ["O", 0.3638, 0.6223, 0.6555], ["O", 0.1479, 0.6116, 0.7621], ["O", 0.9478, 0.263, 0.5643], ["Zr", 0.603, 0.5139, 0.911], ["Zr", 0.2618, 0.1366, 0.0853], ["Al", 0.8507, 0.3294, 0.1217], ["Al", 0.3857, 0.589, 0.4966], ["O", 0.1944, 0.4358, 0.9014], ["O", 0.7007, 0.3609, 0.5433], ["O", 0.828, 0.6017, 0.3897], ["Zr", 0.2759, 0.4839, 0.7398], ["O", 0.5611, 0.0207, 0.4739], ["Zr", 0.0718, 0.5941, 0.1756], ["Zr", 0.9489, 0.0387, 0.9918], ["O", 0.8044, 0.079, 0.2555], ["O", 0.1154, 0.4497, 0.6286], ["O", 0.247, 0.7718, 0.9606], ["O", 0.4097, 0.4446, 0.8596], ["O", 0.8919, 0.4989, 0.5881], ["O", 0.9522, 0.0438, 0.8119], ["O", 0.9873, 0.6446, 0.9936], ["O", 0.5144, 0.4403, 0.0646], ["Zr", 0.6747, 0.5201, 0.45], ["Al", 0.9667, 0.5634, 0.4557], ["O", 0.5212, 0.2372, 0.3797], ["O", 0.0419, 0.6663, 0.5463], ["O", 0.4366, 0.7579, 0.162], ["O", 0.0927, 0.2339, 0.7761], ["O", 0.9318, 0.7368, 0.2067], ["Zr", 0.8882, 0.088, 0.644], ["O", 0.8048, 0.2423, 0.7355], ["Al", 0.7967, 0.7234, 0.2961], ["O", 0.1264, 0.1077, 0.9556], ["Zr", 0.8428, 0.7616, 0.0288], ["O", 0.7154, 0.0153, 0.6774], ["O", 0.0833, 0.0757, 0.6029], ["Zr", 0.6217, 0.191, 0.527], ["O", 0.0268, 0.8677, 0.9824], ["O", 0.9399, 0.6928, 0.7575], ["O", 0.053, 0.5293, 0.3331], ["O", 0.7871, 0.1323, 0.4836], ["O", 0.8583, 0.3151, 0.2764], ["Zr", 0.0674, 0.3168, 0.9352], ["O", 0.495, 0.6723, 0.9014], ["O", 0.1283, 0.8719, 0.751], ["Zr", 0.4065, 0.9916, 0.6121], ["O", 0.5119, 0.1316, 0.1701], ["Zr", 0.9424, 0.9457, 0.2745], ["O", 0.3743, 0.3445, 0.2158], ["O", 0.4899, 0.8781, 0.7951], ["O", 0.8161, 0.8585, 0.38], ["O", 0.2303, 0.5419, 0.1212], ["O", 0.7048, 0.7669, 0.6341], ["Zr", 0.4394, 0.2501, 0.807], ["Zr", 0.5278, 0.6986, 0.7029], ["Zr", 0.0981, 0.7368, 0.8688], ["Al", 0.5783, 0.7796, 0.2243], ["O", 0.0781, 0.9967, 0.1537], ["Al", 0.8725, 0.1849, 0.3556], ["O", 0.6332, 0.7255, 0.3662], ["O", 0.5404, 0.5921, 0.5296], ["O", 0.3506, 0.4377, 0.4795], ["O", 0.5914, 0.9326, 0.2612], ["O", 0.3037, 0.9606, 0.0553], ["O", 0.8402, 0.9308, 0.1067], ["Zr", 0.4264, 0.8204, 0.9799], ["Zr", 0.6755, 0.0481, 0.1284], ["O", 0.4945, 0.8329, 0.5684], ["O", 0.7647, 0.4045, 0.9831], ["Zr", 0.4526, 0.0435, 0.3182], ["O", 0.6334, 0.5669, 0.7463], ["O", 0.761, 0.6175, 0.9553]]}, "structure_after_r2scan": {"lattice_angstrom": [[11.11, -0.118, -0.138], [-0.118, 11.509, -0.1], [-0.138, -0.1, 11.09]], "sites_fractional": [["O", 0.3744, 0.2433, 0.9708], ["O", 0.2832, 0.1293, 0.2697], ["O", 0.6332, 0.4373, 0.3303], ["Zr", 0.1499, 0.053, 0.7834], ["O", 0.7633, 0.0672, 0.9581], ["Zr", 0.3297, 0.4216, 0.0466], ["Zr", 0.6561, 0.867, 0.4856], ["O", 0.1752, 0.2386, 0.4411], ["Zr", 0.5652, 0.3298, 0.2044], ["O", 0.5791, 0.9172, 0.0148], ["O", 0.3259, 0.9166, 0.3245], ["O", 0.5704, 0.1292, 0.8811], ["O", 0.3267, 0.0771, 0.7624], ["O", 0.7811, 0.8456, 0.8606], ["O", 0.1727, 0.7641, 0.1864], ["Zr", 0.7211, 0.2401, 0.9077], ["Al", 0.8486, 0.3659, 0.6606], ["Zr", 0.0771, 0.833, 0.57], ["O", 0.9205, 0.2191, 0.019], ["Zr", 0.1797, 0.0458, 0.4156], ["O", 0.7005, 0.7321, 0.1504], ["Al", 0.3107, 0.769, 0.2711], ["Al", 0.1636, 0.8804, 0.0829], ["Zr", 0.3388, 0.2898, 0.3873], ["O", 0.071, 0.8927, 0.4017], ["O", 0.9137, 0.9014, 0.6152], ["O", 0.3514, 0.1066, 0.4803], ["O", 0.6953, 0.2381, 0.1089], ["Zr", 0.6426, 0.9707, 0.839], ["O", 0.3254, 0.6728, 0.3835], ["O", 0.0009, 0.0962, 0.3669], ["O", 0.9775, 0.437, 0.0641], ["Al", 0.8329, 0.8058, 0.7143], ["O", 0.3064, 0.3192, 0.6896], ["O", 0.2459, 0.9259, 0.5584], ["O", 0.19, 0.2899, 0.0946], ["Zr", 0.1264, 0.2808, 0.6086], ["O", 0.5957, 0.3441, 0.8314], ["Al", 0.0041, 0.5628, 0.6796], ["O", 0.5103, 0.1607, 0.6555], ["O", 0.9197, 0.4574, 0.7898], ["Al", 0.886, 0.5101, 0.9414], ["O", 0.3627, 0.6164, 0.6519], ["O", 0.1428, 0.609, 0.7671], ["O", 0.9465, 0.2678, 0.5852], ["Zr", 0.599, 0.5142, 0.9081], ["Zr", 0.2924, 0.1371, 0.0876], ["Al", 0.8597, 0.3302, 0.1191], ["Al", 0.3845, 0.5852, 0.4893], ["O", 0.191, 0.429, 0.9068], ["O", 0.7014, 0.3589, 0.5731], ["O", 0.8183, 0.6066, 0.3858], ["Zr", 0.2725, 0.4877, 0.7476], ["O", 0.5607, 0.0203, 0.4773], ["Zr", 0.0766, 0.5982, 0.1641], ["Zr", 0.9486, 0.0342, 0.9969], ["O", 0.8021, 0.0802, 0.2526], ["O", 0.1138, 0.4498, 0.6288], ["O", 0.245, 0.7742, 0.9588], ["O", 0.4097, 0.4589, 0.8706], ["O", 0.8864, 0.497, 0.567], ["O", 0.9558, 0.0416, 0.815], ["O", 0.9863, 0.6399, 0.9846], ["O", 0.5255, 0.4462, 0.0758], ["Zr", 0.6885, 0.5142, 0.4801], ["Al", 0.9618, 0.5651, 0.4395], ["O", 0.524, 0.2309, 0.3815], ["O", 0.0427, 0.6625, 0.5384], ["O", 0.4298, 0.7631, 0.1561], ["O", 0.1015, 0.2309, 0.7845], ["O", 0.924, 0.7304, 0.2008], ["Zr", 0.8895, 0.0923, 0.6469], ["O", 0.8041, 0.2322, 0.7471], ["Al", 0.7863, 0.7227, 0.2922], ["O", 0.1335, 0.1059, 0.9654], ["Zr", 0.8392, 0.7578, 0.0277], ["O", 0.7161, 0.0103, 0.6754], ["O", 0.0844, 0.0811, 0.6054], ["Zr", 0.6272, 0.1949, 0.5323], ["O", 0.0231, 0.8643, 0.982], ["O", 0.94, 0.7004, 0.7426], ["O", 0.0466, 0.5312, 0.3174], ["O", 0.7893, 0.1374, 0.4828], ["O", 0.8704, 0.3132, 0.2744], ["Zr", 0.0803, 0.2997, 0.9546], ["O", 0.5, 0.6787, 0.8942], ["O", 0.1293, 0.8748, 0.7503], ["Zr", 0.4089, 0.9891, 0.6141], ["O", 0.4972, 0.1278, 0.1626], ["Zr", 0.9347, 0.9466, 0.2763], ["O", 0.3826, 0.34, 0.2177], ["O", 0.4836, 0.8824, 0.7906], ["O", 0.8138, 0.8566, 0.3771], ["O", 0.2389, 0.5438, 0.1248], ["O", 0.7041, 0.7636, 0.6276], ["Zr", 0.4381, 0.2475, 0.8023], ["Zr", 0.529, 0.6973, 0.6971], ["Zr", 0.0929, 0.7414, 0.8635], ["Al", 0.5738, 0.7896, 0.2174], ["O", 0.0723, 0.9895, 0.1587], ["Al", 0.874, 0.1854, 0.3529], ["O", 0.6228, 0.7383, 0.3596], ["O", 0.5418, 0.5945, 0.5234], ["O", 0.3503, 0.437, 0.4689], ["O", 0.5888, 0.9395, 0.2569], ["O", 0.3029, 0.9626, 0.0556], ["O", 0.8348, 0.9277, 0.1051], ["Zr", 0.424, 0.8196, 0.9718], ["Zr", 0.6684, 0.0499, 0.1251], ["O", 0.4923, 0.8327, 0.5669], ["O", 0.7711, 0.4007, 0.9876], ["Zr", 0.4504, 0.043, 0.321], ["O", 0.6308, 0.5634, 0.7408], ["O", 0.7617, 0.6106, 0.9521]]}, "run_times": ["r²SCAN and HSE06 on the channel's crystal in our DFT code (8 atoms): 44 s on 16 vCPUs (Intel Xeon).", "melt, quench and vibrations of the glass with PET-MAD, 6 runs (114 atoms): 1,701 to 1,749 s each on 4 vCPUs (AMD EPYC).", "r²SCAN relaxation of the glass in our DFT code, 6 runs (114 atoms): 88 to 669 s each on 16 vCPUs (AMD EPYC).", "levels of the glass in our DFT code, once with HSE06 and twice with dielectric-dependent PBE0, 6 runs (114 atoms): 209 to 320 s each on 16 vCPUs (AMD EPYC).", "melt and quench of the insulator on the channel with PET-MAD, 10 runs (235 atoms): 766 to 2,426 s each on 16 vCPUs (AMD EPYC, Intel Xeon).", "r²SCAN relaxation of the stack in our DFT code, 10 runs (235 atoms): 238 to 971 s each on 16 vCPUs (AMD EPYC, Intel Xeon)."]}